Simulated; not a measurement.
{"formula": "Ag2CuPSe4", "space_group": "I-4", "property": "point defect", "of": {"defect": "Se vacancy"}, "method": {"name": "HSE06 supercell at one k-point, with the atoms held where r²SCAN left them after a search in PBEsol, and corrected for its size", "program": "VASP 6.6.1, with our DFT code for the band gap and the permittivities, and pydefect 0.10.1 for the correction", "known_error": "Seven anion vacancies' levels were 0.5 eV from measured ones on average."}, "notes": ["Charges from +2 to 0 were calculated, in a supercell of 48 atoms whose images lie 10.8 Å apart. There, at one mean-value k-point, away from Γ, VASP relaxed seven defect structures with PBEsol, and then, with r²SCAN, the best at each charge that the defect held. A relaxation stops, often at its first step in the second functional, once it is predicted to gain under 4 meV more in the first or 8 meV in the second, and that gain is counted. One that runs out of steps may have up to 50 meV left. The size correction (after Kumagai and Oba) uses a static permittivity taken as 12.0 to 12.9 by axis. In our DFT code's perturbation theory with r²SCAN a polar vibration is too near zero in frequency to fix the permittivity, and that vibration is taken as real and very soft.", "The remaining notes are on the crystal's structure and ground state.", "r²SCAN puts Cu's and Ag's filled d levels too high, so such a compound's gap is typically 0.6 to 1.1 eV too narrow, and can close."], "caution": "Some of these results are doubtful; see the notes after them.", "values": {"host_band_gap_eV": 1.28}, "structure": {"cell": {"a": 5.94, "c": 10.575}, "sites": [["Ag", "2a", 0, 0, 0], ["Ag", "2c", 0, 0.5, 0.25], ["Cu", "2b", 0, 0, 0.5], ["P", "2d", 0, 0.5, 0.75], ["Se", "8g", 0.202, 0.2648, 0.6273]], "relaxed_in": "r²SCAN", "starting_structure": "a calculated one from the Alexandria database"}, "ground_state": {"method": "r²SCAN", "program": "our DFT code", "energy_above_hull_meV_per_atom": 13, "magnetic_order": "none"}, "notes_on_the_results": {"notes": ["VASP then ran HSE06 on two of the defect's structures and on the perfect cell, with the atoms held. Those are the states that were stable in r²SCAN or might become so, and the hybrid hasn't tested any other charge. The valence-band top is the perfect cell's highest level, moved by r²SCAN's step from its k-point to the true top, and the gap of 1.3 eV is HSE06's by our DFT code.", "As the Fermi level rises through the gap, the defect's charge seems to go from +2 to 0. (+2/0) isn't settled: at a charge of +1, not every starting structure settled in the search for a distortion that traps its electron. Whatever that state's energy, the charges +2 and 0 cross 0.16 eV above the valence-band top and 1.12 eV below the conduction-band bottom. The charge of 0 may not be stable at all, since the state at a charge of +1 may lie lower. No negative state was found to be stable in the gap.", "Counting from the valence-band top, the study from r²SCAN's energies, in the same gap, has no level in the gap.", "At a charge of +2, its nearest P (at first 2.25 Å away) moves about 0.15 Å outwards, its nearest Cu (at first 2.39 Å away) moves about 0.8 Å outwards, and its 2 nearest Ag (at first 2.63 to 2.70 Å away) move about 0.85 Å outwards. At a charge of 0, its nearest P (at first 2.25 Å away) moves about 0.15 Å inwards, its nearest Cu (at first 2.39 Å away) moves about 0.8 Å outwards, and its 2 nearest Ag (at first 2.63 to 2.70 Å away) move by 0.7 to 0.9 Å outwards.", "At a charge of +2 a carrier has a wide orbital, which in so small a cell gains up to 0.12 eV too much by exchange with itself, so it may be bound that much less.", "No run was made at a negative charge, since the search stops where PBEsol shows no level of the defect's own for more electrons, so such a state isn't ruled out. Not every starting structure settled in the search for a distortion that traps an electron at a charge of +2, so a lower state at a charge of +1 may have been missed."]}, "run_times": {"this_property": ["Our DFT code, r²SCAN single point (8 atoms, 4×4×4 k-mesh): 10 s on 4 vCPUs (AMD EPYC).", "Our DFT code, HSE06 single point with band energies (8 atoms, 75 k-points, bands at 2 k-points): 63 s on 16 vCPUs (AMD EPYC).", "Our DFT code, r²SCAN single point with band energies (8 atoms, 5×5×5 k-mesh, bands at 4 k-points): 13 s on 4 vCPUs (AMD EPYC).", "Our DFT code, r²SCAN DFPT Γ-point phonons, permittivity and Born charges with their ground state (8 atoms, 200 k-points, further k-points of its own for the field's response): 97 s on 16 vCPUs (AMD EPYC).", "Our DFT code, r²SCAN DFPT Γ-point phonons with their ground state (8 atoms, 800 k-points): 2.3 min on 16 vCPUs (AMD EPYC).", "pydefect, finite-size charge corrections, 7 runs: 2 s each on 4 vCPUs (Intel Xeon), summing to 14 s.", "Its runs, timed or not, include those on the perfect crystal, and the semilocal search for the defect's structures."]}}